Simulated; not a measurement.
{"series": "B in the voids of amorphous equal alloys of Zr", "what_changes": "the other metal", "about": "These values are gathered from the members' own records, and the series may have further members that aren't given here. A pair of members is compared in the methods that have both. The methods disagree on it if two put it in opposite orders, each by more than any stated margin, and it's otherwise too close to tell if one is within that margin. Signs are counted likewise. A percentage is null where the mean size is within the margin. Agreement between methods doesn't show that they're right.", "quantities": [{"quantity": "the mean solution energy of an extra atom that was put into a void, against its element, in eV", "methods_and_checks": ["Plane-wave PAW DFT, on paths that a learned potential proposed, in cells of 100 to 120 atoms that learned potentials quenched. The other methods are single points on them, and PBEsol's and RPBE's are scaled to their own volumes. This missed its check. In 16 scored cases in glasses of metals alone, the main method's mean barrier was on average 48% from the measured activation energy of diffusion (Hahn et al., 1987; Dörner and Mehrer, 1991; Sharma et al., 1994; Faupel et al., 2003; Rigoni et al., 2024), and too low in all, where our mark was 20%. So these single hops' barriers and rates shouldn't be taken for those of long-range diffusion. Changes between guests in one glass were off by a mean of 0.18 eV, or 65% of their measured size, and 8 of the 8 over 0.3 eV had the right sign. Ag's mean barrier in CuZr was 32% over a doubtful measurement that we had set aside beforehand. No solution energy was checked. Sites differ, so in nitrides and carbides a case's mean solution energy has a standard error of about 0.24 eV (34% of its typical size), and its mean barrier one of 0.23 eV (18%). In other hosts those are 0.16 eV (26%) and 0.18 eV (16%)."], "members": [{"member": "amorphous Co₅₀Zr₅₀"}, {"member": "amorphous Ni₅₀Zr₅₀", "r²SCAN": -1.01, "PBEsol": -0.96, "RPBE": -0.87}, {"member": "amorphous Cu₅₀Zr₅₀", "r²SCAN": -0.73, "PBEsol": -0.71, "RPBE": -0.65}, {"member": "amorphous Ru₅₀Zr₅₀", "r²SCAN": -0.78, "PBEsol": -0.81, "RPBE": -0.71}]}, {"quantity": "the mean barrier of the lowest single hop that was found from where it came to rest, in eV", "methods_and_checks": ["Plane-wave PAW DFT, on paths that a learned potential proposed, in cells of 100 to 120 atoms that learned potentials quenched. The other methods are single points on them, and PBEsol's and RPBE's are scaled to their own volumes. This missed its check. In 16 scored cases in glasses of metals alone, the main method's mean barrier was on average 48% from the measured activation energy of diffusion (Hahn et al., 1987; Dörner and Mehrer, 1991; Sharma et al., 1994; Faupel et al., 2003; Rigoni et al., 2024), and too low in all, where our mark was 20%. So these single hops' barriers and rates shouldn't be taken for those of long-range diffusion. Changes between guests in one glass were off by a mean of 0.18 eV, or 65% of their measured size, and 8 of the 8 over 0.3 eV had the right sign. Ag's mean barrier in CuZr was 32% over a doubtful measurement that we had set aside beforehand. No solution energy was checked. Sites differ, so in nitrides and carbides a case's mean solution energy has a standard error of about 0.24 eV (34% of its typical size), and its mean barrier one of 0.23 eV (18%). In other hosts those are 0.16 eV (26%) and 0.18 eV (16%)."], "members": [{"member": "amorphous Co₅₀Zr₅₀"}, {"member": "amorphous Ni₅₀Zr₅₀", "r²SCAN": 0.88, "PBEsol": 0.86, "RPBE": 0.84}, {"member": "amorphous Cu₅₀Zr₅₀", "r²SCAN": 0.81, "PBEsol": 0.87, "RPBE": 0.79}, {"member": "amorphous Ru₅₀Zr₅₀", "r²SCAN": 0.72, "PBEsol": 0.75, "RPBE": 0.68}]}, {"quantity": "the mean energy at that hop's top, against the guest's element, in eV", "methods_and_checks": ["Plane-wave PAW DFT, on paths that a learned potential proposed, in cells of 100 to 120 atoms that learned potentials quenched. The other methods are single points on them, and PBEsol's and RPBE's are scaled to their own volumes. This missed its check. In 16 scored cases in glasses of metals alone, the main method's mean barrier was on average 48% from the measured activation energy of diffusion (Hahn et al., 1987; Dörner and Mehrer, 1991; Sharma et al., 1994; Faupel et al., 2003; Rigoni et al., 2024), and too low in all, where our mark was 20%. So these single hops' barriers and rates shouldn't be taken for those of long-range diffusion. Changes between guests in one glass were off by a mean of 0.18 eV, or 65% of their measured size, and 8 of the 8 over 0.3 eV had the right sign. Ag's mean barrier in CuZr was 32% over a doubtful measurement that we had set aside beforehand. No solution energy was checked. Sites differ, so in nitrides and carbides a case's mean solution energy has a standard error of about 0.24 eV (34% of its typical size), and its mean barrier one of 0.23 eV (18%). In other hosts those are 0.16 eV (26%) and 0.18 eV (16%)."], "members": [{"member": "amorphous Co₅₀Zr₅₀"}, {"member": "amorphous Ni₅₀Zr₅₀", "r²SCAN": -0.12, "PBEsol": -0.09, "RPBE": -0.03}, {"member": "amorphous Cu₅₀Zr₅₀", "r²SCAN": 0.09, "PBEsol": 0.16, "RPBE": 0.15}, {"member": "amorphous Ru₅₀Zr₅₀", "r²SCAN": -0.06, "PBEsol": -0.05, "RPBE": -0.03}]}]}